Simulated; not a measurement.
{"formula": "Na3NpHf2N6", "space_group": "C2/m", "property": "electric field gradients and quadrupole couplings", "method": {"name": "r²SCAN", "program": "dft", "known_error": "In our tests on 74 crystals, 83 quadrupole couplings of various elements lay typically 10% from the measured ones, and within 25% four times in five, though small ones can be far off."}, "notes": ["The gradients are for atoms at rest. Vzz is the tensor's principal value of largest size. A coupling is the size of eQVzz/h, for the isotope's tabulated quadrupole moment Q (Stone, IAEA, INDC(NDS)-0833, 2021). A site's number counts its element's sites in the structure's order.", "Spin–orbit coupling is left out, which can move the gradients at and beside Np and Hf. In our tests it moved some heavy elements' by next to nothing, and Bi's in Bi₂Se₃ by over half.", "The remaining notes are on the crystal's structure and ground state.", "With spin–orbit coupling a gap in r²SCAN is usually too narrow, so it needn't be nearer the real one than the gap without."], "structure": {"cell": {"a": 5.681, "b": 9.85, "c": 5.951, "beta": 108.57}, "sites": [["Na", "2a", 0, 0, 0], ["Na", "4g", 0, 0.3322, 0], ["Np", "2d", 0, 0.5, 0.5], ["Hf", "4h", 0, 0.1668, 0.5], ["N", "4i", 0.2417, 0, 0.6895], ["N", "8j", 0.2247, 0.3388, 0.6909]], "relaxed_in": "r²SCAN", "starting_structure": "a calculated one from the Alexandria database"}, "values": {"sites": {"Na1": {"Vzz_1e21_V_per_m2": -0.98, "asymmetry": 0.35, "Vzz_axis": "at 40° to its shortest bond (to N)", "isotope": "23Na", "quadrupole_coupling_size_MHz": 2.48, "highest_NQR_line_MHz": 1.26}, "Na2": {"Vzz_1e21_V_per_m2": -0.9, "asymmetry": 0.08, "Vzz_axis": "at 37° to its shortest bond (to N)", "isotope": "23Na", "quadrupole_coupling_size_MHz": 2.27, "highest_NQR_line_MHz": 1.14}, "Np": {"Vzz_1e21_V_per_m2": null}, "Hf": {"Vzz_1e21_V_per_m2": 19.3, "asymmetry": 0.0, "isotope": "177Hf", "quadrupole_coupling_size_MHz": 1574, "highest_NQR_line_MHz": 337}, "N1": {"Vzz_1e21_V_per_m2": 1.27, "asymmetry": 0.08, "isotope": "14N", "quadrupole_coupling_size_MHz": 0.626, "highest_NQR_line_MHz": 0.482}, "N2": {"Vzz_1e21_V_per_m2": 1.27, "asymmetry": 0.1, "isotope": "14N", "quadrupole_coupling_size_MHz": 0.627, "highest_NQR_line_MHz": 0.486}}}, "ground_state": {"method": "r²SCAN", "program": "dft", "energy_above_hull_meV_per_atom": 29, "magnetic_order": "none"}, "notes_on_the_results": {"notes": ["In 10²¹ V/m², Vzz comes out as +50.6 (asymmetry 0.04) at Np. That isn't given as a value, since the f shell may be partly filled, and this calculation can't be relied on for which of its orbitals are filled.", "The remaining notes are on the crystal's structure and ground state.", "At its size, the gap in r²SCAN is typically 20 to 40% too narrow, by our tests, and can be under half the real one."]}, "run_times": {"this_property": ["r²SCAN single point with electric field gradients (12 atoms, 294 k-points): 74 s on 4 vCPUs (Intel Xeon)."]}}